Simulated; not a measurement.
{"formula": "Hf2Mo2C3", "space_group": "C2/m", "property": "relaxed structure and formation energy", "method": {"name": "r²SCAN", "program": "dft", "known_error": "On alloys and other crystals with few anions or none in our tests, it missed measured formation enthalpies by 0.05 eV per atom and volumes by 1.5% on average. Its competing phases and elements may have used one too. Put on one zero, their energies agreed within 0.13 meV per atom in nine of ten, but about one magnetic run in fifty ended in another state."}, "notes": ["A learned potential took the relaxation's first steps, and DFT finished it. No distortion of lower symmetry was looked for, except any that an order of spins or orbitals brings, so the crystal may be unstable against one.", "The values with spin–orbit coupling rest on a further run, with no atom moved. All the others leave it out.", "The hull is built from a list of measured and predicted phases of these elements, in the same method. Most of those were relaxed by a learned potential and then loosely by DFT, which in a few left the potential's cell as it was.", "In our tests the cohesive energies of 22 transition metals missed by 0.4 eV per atom on average, and a compound carries its elements' errors in proportion.", "The states at the Fermi level are averaged over about 0.1 eV.", "A label such as C1 counts that element's sites, in the structure's order.", "The formation energy is relative to hcp Hf, bcc Mo and graphite.", "Our list of phases has no other structure of this formula, so none was compared."], "values": {"formation_energy_eV_per_atom": -0.634, "energy_above_hull_meV_per_atom": 43, "cohesive_energy_eV_per_atom": 7.32, "band_gap_eV": 0.0, "states_at_fermi_level_per_eV_per_atom": 0.39, "unenhanced_sommerfeld_coefficient_mJ_per_K2_per_mol_of_atoms": 0.92, "density_g_per_cm3": 10.91, "volume_Å3_per_atom": 12.72, "magnetic_order": "none", "formation_energy_with_spin_orbit_eV_per_atom": -0.634, "band_gap_with_spin_orbit_eV": 0.0, "states_at_fermi_level_with_spin_orbit_per_eV_per_atom": 0.39, "dimensions_of_bonding": 3, "is_polar": false, "nearest_neighbours_Å": {"Mo–C": 2.1, "Hf–C": 2.23}, "neighbours": {"Hf": "5 C (1 at 2.23, 2 at 2.29 and 2 at 2.30 Å), 7 Mo at 3.05 to 3.23 Å and 5 Hf (2 at 3.18, 2 at 3.26 and 1 at 3.32 Å)", "Mo": "4 C (1 at 2.10, 2 at 2.12 and 1 at 2.16 Å), 4 Mo (2 at 2.90 and 2 at 3.18 Å) and 7 Hf at 3.05 to 3.23 Å", "C1": "2 Mo at 2.10 Å and 4 Hf at 2.30 Å", "C2": "3 Mo (2 at 2.12 and 1 at 2.16 Å) and 3 Hf (1 at 2.23 and 2 at 2.29 Å)"}, "lowest_mixture_of_other_formulas": [{"formula": "HfC", "space_group": "Fm-3m", "share_of_atoms": 0.571, "formation_energy_eV_per_atom": -1.086, "structure_is_from": "the Materials Project"}, {"formula": "Mo2C", "space_group": "Pbcn", "share_of_atoms": 0.429, "formation_energy_eV_per_atom": -0.132, "structure_is_from": "the Materials Project"}], "energy_above_that_mixture_meV_per_atom": 43}, "structure": {"cell": {"a": 10.699, "b": 3.181, "c": 5.43, "beta": 105.51}, "sites": [["Hf", "4i", 0.382, 0, 0.146], ["Mo", "4i", 0.1429, 0, 0.3515], ["C", "2a", 0, 0, 0], ["C", "4i", 0.2495, 0, 0.7505]], "relaxed_in": "r²SCAN", "before_relaxation": {"source": "a calculated one, made by putting other elements into a structure from the Materials Project or the Crystallography Open Database and relaxing it with the learned potential PET-OMat", "space_group": "C2/m", "cell": {"a": 10.835, "b": 3.187, "c": 5.425, "beta": 106.04}, "sites": [["Hf", "4i", 0.382, 0, 0.1473], ["Mo", "4i", 0.1458, 0, 0.3478], ["C", "2a", 0, 0, 0], ["C", "4i", 0.2475, 0, 0.75]]}}, "notes_on_the_results": {"notes": ["No lower state came from starting with parallel or opposed spins."]}, "run_times": {"relaxation_and_ground_state": ["r²SCAN single point, 9 runs (7 atoms): from 9 s (392 k-points, light settings) to 25 s (392 k-points, spin-polarised, light settings) on 4 vCPUs (AMD EPYC), summing to 2.4 min.", "r²SCAN single point, 4 runs (14 atoms, spin-polarised, light settings): from 11 s (225 k-points) to 21 s (240 k-points) on 16 vCPUs (AMD EPYC), summing to 62 s.", "r²SCAN relaxation (7 atoms, 432 k-points, 6 steps): 8 s on 16 vCPUs (AMD EPYC).", "r²SCAN single point with band energies (7 atoms, 525 k-points, bands at 614 k-points): 9 s on 16 vCPUs (AMD EPYC).", "r²SCAN single point with density of states (7 atoms, 225 k-points, 1,800-point k-mesh for the density of states): 9 s on 16 vCPUs (AMD EPYC).", "r²SCAN+SOC single point with density of states (7 atoms, 225 k-points, 1,800-point k-mesh for the density of states): 23 s on 16 vCPUs (AMD EPYC).", "Together these used 39 vCPU-minutes."]}}